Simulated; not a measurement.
{"formula": "Y2FeAuC", "space_group": "P4/mmm", "property": "magnetic ground state among collinear orders", "method": {"name": "r²SCAN", "program": "dft", "known_error": "On metals of V to Ni other than oxides and halides in our tests, it told rightly whether a magnet has a net moment or is an antiferromagnet in 82 of 96, made strong magnets' net moments 14% too large on average, and gave moments to 13 of 22 that have no magnetic order. Its competing phases and elements may have used any of our builds. Put on one zero, their energies agreed within 0.13 meV per atom in nine of ten, but about one magnetic run in fifty ended in another state."}, "notes": ["The moments are spins alone, and a site's is that within a sphere whose radius is about 0.4 of its atom's shortest bond.", "The values with spin–orbit coupling rest on a further run, with no atom moved and the spins started along c. All the others leave it out.", "Plain r²SCAN's moments in the antiferromagnetic metals that we tested were about right where the measured ones are large, but 1 to 2 μB too high where those are about 2 μB or less. Plain r²SCAN also gives moments, small or large, to many metals that have no magnetic order."], "caution": "Some of these results are doubtful; see the notes after them.", "values": {"magnetic_order": "antiferromagnetic", "kind_of_order_is_decided_in_this_method": true, "net_moment_μB_per_formula_unit": 0.0, "site_moments_μB": {"Fe": [2.04, -2.04]}, "with_spin_orbit": {"sizes_of_spin_moments_μB": {"Fe": 2.04}}, "without_it_on_the_same_k_points": {"sizes_of_spin_moments_μB": {"Fe": 2.03}}, "list_of_orders": [{"order": "the ground state's order (spins opposed in all of the Fe–Fe pairs at 3.74 Å and none at 4.98 Å)", "energy_meV_per_magnetic_atom": -269}, {"order": "spins opposed in all of the Fe–Fe pairs at 3.74 Å and all at 4.98 Å", "energy_meV_per_magnetic_atom": -235}, {"order": "spins opposed in all of the Fe–Fe pairs at 3.74 Å and half at 4.98 Å", "energy_meV_per_magnetic_atom": -216}, {"order": "spins opposed in none of the Fe–Fe pairs at 3.74 Å and all at 4.98 Å (1.5 μB on Fe)", "energy_meV_per_magnetic_atom": -5.2}, {"order": "parallel spins (1.6 μB on Fe)", "energy_meV_per_magnetic_atom": 0}]}, "structure": {"cell": {"a": 4.981, "c": 3.738}, "sites": [["Y", "2e", 0, 0.5, 0.5], ["Fe", "1a", 0, 0, 0], ["Au", "1c", 0.5, 0.5, 0], ["C", "1b", 0, 0, 0.5]], "relaxed_in": "r²SCAN", "starting_structure": "a calculated one from the Alexandria database"}, "ground_state": {"method": "r²SCAN", "program": "dft", "energy_above_hull_meV_per_atom": 0}, "notes_on_the_results": {"notes": ["By their coarse meshes of k-points, the list's energies can be several meV off.", "Spins are opposed in all of the Fe–Fe pairs at 3.74 Å and in none at 4.98 Å. The spins form alternating (001) layers, 3.7 Å apart.", "This is the lowest state found from 21 collinear starts. The list's distances and energies, per Fe, are from rougher runs with fewer k-points, on one structure close to the final one. With the two compared states relaxed and with the full k-points, this state lies 249 meV per Fe below parallel spins. The list leaves out further states, from +101 up."]}}